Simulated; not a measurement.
{"formula": "HgCd3S4", "space_group": "P-43m", "property": "point defect", "of": {"defect": "Hg on Cd's site"}, "method": {"name": "DD-RSH-CAM supercell at one k-point, with the atoms held where r²SCAN+rVV10 left them after a search in PBEsol, and corrected for its size", "program": "VASP 6.6.1, with our DFT code for the band gap and the permittivities, and pydefect 0.10.1 for the correction", "known_error": "This sort of defect wasn't checked systematically, but donors' levels deeper than 0.1 eV were 0.4 eV from measured ones on average, and anion vacancies' 0.2 eV."}, "notes": ["Charges from +2 to −2 were calculated, in a supercell of 48 atoms whose images lie 10.2 Å apart. There, at one mean-value k-point, away from Γ, VASP relaxed 16 defect structures with PBEsol, and then, with r²SCAN+rVV10, the best at each charge that the defect held. A relaxation stops, often at its first step in the second functional, once it is predicted to gain under 4 meV more in the first or 8 meV in the second, and that gain is counted. One that runs out of steps may have up to 50 meV left. The size correction (after Kumagai and Oba) uses a static permittivity of 11.4.", "An electron that might trap itself beside it wasn't sought. This Hg has no valence electron left to give once the defect's charge is 0, so at +2 the further holes are on the host's atoms. Only the nearest neighbours are listed, so longer bonds may be left out.", "The remaining notes are on the crystal's structure and ground state.", "Without spin–orbit coupling, a narrow gap in r²SCAN+rVV10 of a compound of Sb, Te, Hg or Tl can be too wide as well as too narrow."], "structure": {"cell": {"a": 5.861}, "sites": [["Hg", "1a", 0, 0, 0], ["Cd", "3c", 0, 0.5, 0.5], ["S", "4e", 0.2518, 0.2518, 0.2518]], "relaxed_in": "r²SCAN+rVV10", "starting_structure": "a calculated one from the Alexandria database"}, "values": {"host_band_gap_eV": 2.11, "stable_charges": [2, 0], "further_charges_may_be_stable": true, "transition_levels": [{"charges": "+2/0", "above_valence_band_eV": 0.32, "below_conduction_band_eV": 1.79}]}, "ground_state": {"method": "r²SCAN+rVV10", "program": "our DFT code", "energy_above_hull_meV_per_atom": 15, "magnetic_order": "none"}, "notes_on_the_results": {"notes": ["VASP then ran DD-RSH-CAM on two of the defect's structures and on the perfect cell, with the atoms held. Those are the states that were stable in r²SCAN or might become so, and the hybrid hasn't tested any other charge. The valence-band top is the perfect cell's highest level, moved by r²SCAN's step from its k-point to the true top, and the gap of 2.1 eV is DD-RSH-CAM's by our DFT code. These values leave out spin–orbit coupling, which hardly changes the ground state's gap. DD-RSH-CAM's share of exact exchange falls from 100% at short range to 16% at long range, which is the inverse of the crystal's electronic permittivity, and is half way between at 0.4 Å.", "As the Fermi level rises through the gap, the defect's charge goes from +2 to 0. (+2/0) lies 0.32 eV above the valence-band top and 1.79 eV below the conduction-band bottom. It takes more than one electron at once, and there the charge +1 lies at most 0.32 eV higher (which is what a free hole adds to the charge of 0), so the size of any negative U isn't known. No negative state was found to be stable in the gap.", "Counting from the valence-band top, the study from r²SCAN+rVV10's energies, in HSE06's gap of 1.7 eV, has no level in the gap.", "At a charge of 0, it has 4 S at 2.55 Å, where Cd had 4 S at 2.53 Å. At a charge of +2, it has 3 S at 2.38 to 2.87 Å, where Cd had 4 S at 2.53 Å (of which 1 S is now 2.93 Å away), and lies 1.0 Å off the site, and 2 S atoms have moved 1.0 Å off their sites, and two S have formed a bond of 2.12 Å."]}, "run_times": {"this_property": ["Our DFT code, r²SCAN DFPT permittivity and Born charges with their ground state (8 atoms, 108 k-points, 500-point k-mesh for the density and further k-points of its own for the field's response): 65 s on 4 vCPUs (AMD EPYC).", "Our DFT code, RPA@r²SCAN dielectric matrix at one q-point with its ground state (8 atoms, 4 k-points, 840 empty bands, 150 eV screening cutoff): 14 s on 16 vCPUs (AMD EPYC).", "Our DFT code, DD-RSH-CAM single point (8 atoms, 5×5×5 k-mesh): 38 s on 16 vCPUs (AMD EPYC).", "Our DFT code, r²SCAN single point, 2 runs (8 atoms): 5 s (54 k-points) and 10 s (256 k-points) on 4 vCPUs (AMD EPYC).", "Our DFT code, r²SCAN single point with band energies, 3 runs (8 atoms): from 6 s (5×5×5 k-mesh, bands at 4 k-points) to 8 s (54 k-points, bands at 19 k-points) on 4 vCPUs (AMD EPYC), summing to 21 s.", "Our DFT code, HSE06 single point (8 atoms, 5×5×5 k-mesh): 24 s on 16 vCPUs (AMD EPYC).", "Our DFT code, r²SCAN DFPT Γ-point phonons, permittivity and Born charges with their ground state (8 atoms, 108 k-points, 500-point k-mesh for the density and further k-points of its own for the field's response): 48 s on 16 vCPUs (AMD EPYC).", "pydefect, finite-size charge corrections, 16 runs: 2 to 3 s each on 4 vCPUs, summing to 33 s.", "Its runs, timed or not, include those on the perfect crystal, and the semilocal search for the defect's structures."]}}